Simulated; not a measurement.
{"property": "binding energies and charge levels of a defect pair", "host": "wurtzite GaN", "formula": "GaN", "space_group": "P6_3mc", "defect": "O on a site of N next to O on a site of N", "symbol": "O_N–O_N", "method": "The defects' values and the gaps are calculated by DFT, and not measured. The main ones are the hybrid HSE06's, with r²SCAN's beside them where those were obtained. The program is the DFT code, a plane-wave PAW code, at 420 eV, with one mean-value k-point in each supercell. In every functional the cell is held at r²SCAN's lattice, and the host's sites and the distances between them are r²SCAN's. At each charge r²SCAN relaxed many starts in the small cell (sites, bonds made or broken, spins and random moves), and the best of those in the main cell. HSE06 then relaxed the best few at the charges that might be stable, with further starts where a carrier might settle on one atom. Charged cells have Kumagai and Oba's correction (Phys. Rev. B 89, 195205), by our own code, with the static permittivity. Band edges are the perfect crystal's in the same functional, a hybrid's from a coarse mesh plus r²SCAN's change to a fine one, and they aren't shifted to the measured gap. As a check of the size, r²SCAN's lowest structures were relaxed again in the large cell. There is no spin–orbit coupling, dispersion term or vibrational energy. Each run's spin is collinear and fixed. Open shells with no net spin were tried only on dangling bonds in a covalent crystal, or where some moments had turned over by themselves. Holes on separate anions were mostly tried only with parallel spins, so their net spin is undecided.", "known_error": "Against 60 measured levels of pairs, most of them in Si and none a deep one in an oxide, this method's HSE06 missed by 0.09 eV on average and by at most 0.42, so close levels or spins may be in the wrong order, and 14 of the 60 came out metastable or at or beyond a band's edge. Against 18 measured binding energies HSE06 missed by 0.21 eV on average and by at most 0.74, nearly always binding too strongly. Other functionals' values weren't checked against measurements. Levels in wide-gap oxides and nitrides are probably less sure, since they move with the share of exact exchange. The large cell moved about 95% of r²SCAN's levels and bindings by 0.09 eV or less, though it tends to move a layered host's further. Searching 61 defects again, with three times the random moves, found a lower state in HSE06 for 5 of them, by 0.2 to 0.5 eV, and at 7 of 183 stable charges.", "definitions": "The two parts are nearest neighbours of their kinds of site, and an interstitial lies beside its partner or on an atom beside it. A binding energy is the separate parts' energy less the pair's, so it's positive where they attract. At a fixed charge the parts share it in the cheapest way that their counted states allow, which may leave a hole (h⁺) or an electron (e⁻) to the crystal. At a given Fermi level each has its own stable charge, and electrons come and go at that level. A neutral defect is the lowest of its neutral state and its charged ones with their carriers given to the crystal, at the band's edge or self-trapped. Each charge has the lowest sites, shape and spin that were found for it, so a level may join states on unlike sites. Levels are thermodynamic. Stable charges, structures and unlabelled values are HSE06's. A level at or just beyond an edge is of a localised state, and may lie inside the real gap, above all where HSE06's is too narrow. Another functional's values are for the same charges, from its own valence band, and may lie outside its own gap. They're left out where no such state was obtained in it, or its lowest isn't counted. A state isn't counted if a carrier has over 30% of its weight spread on the far half of the atoms, so shallow, hydrogen-like levels are missing, and such a donor or acceptor shows as charged across the gap. Nor is one in which the host breaks down at an extreme charge, by joining its anions with more holes than the parts bring or by further atoms leaving their sites, though most that have a milder charge's shape do count, as do most pairs with v_O at +2. Such states weren't searched in full. A state's energy is its cell's less the perfect cell's, with its electrons exchanged at the valence band's top and no reservoir for its atoms. Its nearest atoms are in Å from its middle. An atom's moment is the spin in its share of the cell, which can be a neighbour's dangling bond's. A small v is a vacancy.", "notes_with_values_in_HSE06_unless_they_name_another_method": [], "band_gap_eV": {"HSE06": 3.2, "r2SCAN": 2.35}, "binding_energies": {"at_fixed_charge": [{"reaction": "O_N(+1) + O_N(+1) → O_N–O_N(+2)", "binding_eV": {"HSE06": -0.46, "r2SCAN": -0.46, "r2SCAN_in_the_large_cell": -0.45}}, {"reaction": "O_N(+1) + O_N(+1) + 2 e⁻ → O_N–O_N(0)", "binding_eV": {"HSE06": -0.28}}], "by_fermi_level_in_HSE06": [{"fermi_level": "the valence band's top", "reaction": "O_N(+1) + O_N(+1) → O_N–O_N(+2)", "binding_eV": {"HSE06": -0.46}}, {"fermi_level": "mid-gap", "reaction": "O_N(+1) + O_N(+1) → O_N–O_N(+2)", "binding_eV": {"HSE06": -0.46}}, {"fermi_level": "the conduction band's bottom", "reaction": "O_N(+1) + O_N(+1) + 2 e⁻ → O_N–O_N(0)", "binding_eV": {"HSE06": -0.28}}], "between_neutral_defects_in_HSE06": {"binding_eV": {"HSE06": -0.28}, "with_their_carriers_in_the_crystal": ["O_N(+1)"]}, "further_apart_in_r2SCAN": {"charge": 2, "about": "Some pairings beyond nearest neighbours, on the nearest pair's kinds of site, each relaxed once at its spin, with no search. A negative energy means that it's bound more strongly.", "pairings": [{"sites_apart_Å": 4.5, "energy_above_the_nearest_pair_eV": {"r2SCAN": -0.16}}, {"sites_apart_Å": 4.5, "energy_above_the_nearest_pair_eV": {"r2SCAN": -0.15}}]}}, "stable_charges_in_HSE06": [2, 0], "charge_transition_levels": [{"transition": "(+2/0)", "above_valence_band_eV": {"HSE06": 3.11, "r2SCAN": 2.52, "r2SCAN_in_the_large_cell": 2.52}, "below_conduction_band_in_HSE06_eV": 0.09}], "parts_alone": {"O_N": {"stable_charges_in_HSE06": [1], "charge_transition_levels": []}}, "states": [{"method": "HSE06", "charge": 2, "stable_for_fermi_levels_eV": [0.0, 3.11], "net_spin_μB": 0, "structure": "One O lies on a 4-fold site of N, with 4 Ga at 1.97 to 2.07 Å. One O lies on a 4-fold site of N, with 4 Ga at 1.97 to 2.06 Å. Those two atoms are 3.13 Å apart.", "energy_eV": {"HSE06": -369.337}, "of_which_Kumagai_Oba_correction_eV": 0.642, "nearest_atoms": ["O -1.57 0.00 0.00", "O 1.57 0.00 0.00", "Ga 0.00 0.98 0.68", "Ga 1.60 -1.92 0.67", "Ga -1.60 -1.92 0.67", "Ga -1.60 -0.01 -2.06", "Ga 1.60 -0.01 -2.06", "Ga 3.26 0.96 0.67", "Ga -3.27 0.96 0.67"]}, {"method": "HSE06", "charge": 0, "stable_for_fermi_levels_eV": [3.11, 3.2], "net_spin_μB": 0, "structure": "One O lies 0.99 Å from a 4-fold site of N, with 3 Ga at 1.88 to 1.90 Å. One O lies on a 4-fold site of N, with 3 Ga at 1.90 to 1.93 Å. Those two atoms are 2.69 Å apart. Of the host's other atoms, these have drawn together: Ga–Ga from 3.18 to 2.46 Å.", "energy_eV": {"HSE06": -363.125}, "of_which_Kumagai_Oba_correction_eV": 0, "nearest_atoms": ["O -1.32 -0.18 -0.16", "O 1.32 0.18 0.16", "Ga -2.01 0.24 -1.86", "Ga -2.00 -1.65 0.83", "Ga 2.75 1.22 0.86", "Ga -1.17 1.35 0.94", "Ga 1.12 -1.60 0.84", "Ga 1.10 0.29 -1.75", "N -0.42 -2.58 0.23"], "next_state_found": {"method": "HSE06", "higher_by_eV": {"HSE06": 0.05}, "net_spin_μB": 0, "structure": "One O lies 0.43 Å from a 4-fold site of N, with 4 Ga at 1.90 to 2.29 Å. One O lies 0.63 Å from a 4-fold site of N, with 3 Ga at 1.87 to 1.91 Å. Those two atoms are 4.18 Å apart."}}], "search": {"charges_tried": [-2, -1, 0, 1, 2, 3, 4], "r2SCAN_relaxations_in_the_small_cell": 412, "r2SCAN_relaxations_in_the_main_cell": 23, "HSE06_relaxations": 5}, "host_crystal": {"lattice": "relaxed in r²SCAN", "primitive_cell_Å": ["3.1830 0.0000 0.0000", "-1.5915 2.7566 0.0000", "0.0000 0.0000 5.1833"], "atoms_Å": ["Ga 0.0000 1.8377 0.0001", "Ga 1.5915 0.9189 2.5917", "N 0.0000 1.8377 1.9530", "N 1.5915 0.9189 4.5447"], "static_permittivity_in_r2SCAN_xx_yy_zz": [9.6, 9.6, 10.6], "supercells": {"small": {"atoms": 72, "nearest_image_Å": 9.9}, "main": {"atoms": 156, "nearest_image_Å": 12.6, "matrix": [[3, -1, 1], [-2, -3, 2], [1, -2, -2]], "k_point": [0.23, 0.27, 0.25]}, "large": {"atoms": 312, "nearest_image_Å": 16.4}}}, "run_times": ["search of many r²SCAN relaxations, four at a time, in the small cell, 9 runs (72 atoms): 573 to 1,646 s each on 16 vCPUs (AMD EPYC).", "r²SCAN relaxation, in the main cell, 28 runs: 49 to 338 s each on 8 vCPUs (AMD EPYC, Intel Xeon).", "HSE06 band edges, in the primitive cell (4 atoms): 11 s on 32 vCPUs (AMD EPYC).", "r²SCAN band edges, in the primitive cell, 2 runs (4 atoms): 6 to 9 s each on 32 vCPUs (AMD EPYC).", "HSE06 relaxation, in the main cell, 6 runs: 6 to 15 s each on one H100.", "r²SCAN relaxation, in the large cell: 58 s on 32 vCPUs (AMD EPYC).", "r²SCAN relaxation, in the large cell, 2 runs: 5 to 6 s each on one H100."]}